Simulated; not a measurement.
{"series": "Ni on In's site in In2O3, at each charge, as a scatterer of heat", "what_changes": "the charge", "about": "These values are gathered from the members' own records, and the series may have further members that aren't given here. A pair of members is compared in the methods that have both. The methods disagree on it if two put it in opposite orders, each by more than any stated margin, and it's otherwise too close to tell if one is within that margin. Signs are counted likewise. A percentage is null where the mean size is within the margin. Agreement between methods doesn't show that they're right.", "quantities": [{"quantity": "the thermal resistivity that 1e20 defects per cm³ add at 300 K, in m K/kW", "methods_and_checks": ["Each value is from VASP's force constants in that method, our T-matrix for one defect, and phono3py's Boltzmann equation, with our own sum over the three lowest branches. HSE06 and PBEsol take part of their force constants from r²SCAN, so the three aren't independent. Scattering by free carriers is left out, and for dopants that give them the measured added resistivity is typically four times r²SCAN's. For other impurities r²SCAN's is typically off by a factor of 1.6, either way. Both missed our pass mark of 1.5. Defects nearly always lower the conductivity, so the tally of signs says little here."], "members": [{"member": "a charge of +1", "note": "It's at 8a (0, 0, 0).", "r²SCAN": 6.05, "HSE06": 5.61, "PBEsol": 6.52}, {"member": "a charge of −1", "note": "It's at 8a (0, 0, 0).", "r²SCAN": 3.17, "HSE06": 2.77, "PBEsol": 3.58}], "agreement": {"all methods": {"on_each_member's_sign": {"agree": 2, "disagree": 0}, "on_each_pair's_order": {"agree": 1, "disagree": 0}}, "HSE06 against r²SCAN": {"on_each_member's_sign": {"agree": 2, "disagree": 0}, "on_each_pair's_order": {"agree": 1, "disagree": 0}, "mean_difference": -0.42, "mean_absolute_difference_as_percent_of_the_mean_size": 9.1, "mean_absolute_difference_in_changes_between_members_as_percent_of_their_mean_size": 1.4}, "PBEsol against r²SCAN": {"on_each_member's_sign": {"agree": 2, "disagree": 0}, "on_each_pair's_order": {"agree": 1, "disagree": 0}, "mean_difference": 0.44, "mean_absolute_difference_as_percent_of_the_mean_size": 9.5, "mean_absolute_difference_in_changes_between_members_as_percent_of_their_mean_size": 2.1}}}, {"quantity": "the fall in the conductivity, as a mean over directions, at 300 K with 1e20 defects per cm³, in per cent", "methods_and_checks": ["Each value is from VASP's force constants in that method, our T-matrix for one defect, and phono3py's Boltzmann equation, with our own sum over the three lowest branches. HSE06 and PBEsol take part of their force constants from r²SCAN, so the three aren't independent. Scattering by free carriers is left out, and for dopants that give them the measured added resistivity is typically four times r²SCAN's. For other impurities r²SCAN's is typically off by a factor of 1.6, either way. Both missed our pass mark of 1.5. Defects nearly always lower the conductivity, so the tally of signs says little here."], "members": [{"member": "a charge of +1", "note": "It's at 8a (0, 0, 0).", "r²SCAN": 7.2, "HSE06": 6.4, "PBEsol": 7.4}, {"member": "a charge of −1", "note": "It's at 8a (0, 0, 0).", "r²SCAN": 3.9, "HSE06": 3.3, "PBEsol": 4.2}], "agreement": {"margin": 1.0, "all methods": {"on_each_member's_sign": {"agree": 2, "disagree": 0}, "on_each_pair's_order": {"agree": 1, "disagree": 0}}, "HSE06 against r²SCAN": {"on_each_member's_sign": {"agree": 2, "disagree": 0}, "on_each_pair's_order": {"agree": 1, "disagree": 0}, "mean_difference": -0.7, "mean_absolute_difference_as_percent_of_the_mean_size": 12.6, "mean_absolute_difference_in_changes_between_members_as_percent_of_their_mean_size": 6.1}, "PBEsol against r²SCAN": {"on_each_member's_sign": {"agree": 2, "disagree": 0}, "on_each_pair's_order": {"agree": 1, "disagree": 0}, "mean_difference": 0.25, "mean_absolute_difference_as_percent_of_the_mean_size": 4.5, "mean_absolute_difference_in_changes_between_members_as_percent_of_their_mean_size": 3.0}}}, {"quantity": "the guest's mean stiffness against being moved alone, as a change in per cent from that of the atom that it replaces", "methods_and_checks": ["Each value is from VASP's force constants in that method, our T-matrix for one defect, and phono3py's Boltzmann equation, with our own sum over the three lowest branches. HSE06 and PBEsol take part of their force constants from r²SCAN, so the three aren't independent. Scattering by free carriers is left out, and for dopants that give them the measured added resistivity is typically four times r²SCAN's. For other impurities r²SCAN's is typically off by a factor of 1.6, either way. Both missed our pass mark of 1.5."], "members": [{"member": "a charge of +1", "note": "It's at 8a (0, 0, 0).", "r²SCAN": 55.0, "HSE06": 66.0, "PBEsol": 59.0}, {"member": "a charge of −1", "note": "It's at 8a (0, 0, 0).", "r²SCAN": -42.0, "HSE06": -44.0, "PBEsol": -40.0}], "agreement": {"margin": 2.0, "all methods": {"on_each_member's_sign": {"agree": 2, "disagree": 0}, "on_each_pair's_order": {"agree": 1, "disagree": 0}}, "HSE06 against r²SCAN": {"on_each_member's_sign": {"agree": 2, "disagree": 0}, "on_each_pair's_order": {"agree": 1, "disagree": 0}, "mean_difference": 4.5, "mean_absolute_difference_as_percent_of_the_mean_size": 13.4, "mean_absolute_difference_in_changes_between_members_as_percent_of_their_mean_size": 13.4}, "PBEsol against r²SCAN": {"on_each_member's_sign": {"agree": 2, "disagree": 0}, "on_each_pair's_order": {"agree": 1, "disagree": 0}, "mean_difference": 3.0, "mean_absolute_difference_as_percent_of_the_mean_size": 6.2, "mean_absolute_difference_in_changes_between_members_as_percent_of_their_mean_size": 2.1}}}]}